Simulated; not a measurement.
{"formula": "BaPd2GaSn", "space_group": "P4/nmm", "property": "relaxed structure and formation energy", "method": {"name": "r²SCAN", "program": "dft", "known_error": "On alloys and other crystals with few anions or none in our tests, it missed measured formation enthalpies by 0.05 eV per atom and volumes by 1.5% on average. Its competing phases and elements may have used any of our builds. Put on one zero, their energies agreed within 0.13 meV per atom in nine of ten, but about one magnetic run in fifty ended in another state."}, "notes": ["A learned potential took the relaxation's first steps, and DFT finished it. No distortion of lower symmetry was looked for, except any that an order of spins or orbitals brings, so the crystal may be unstable against one.", "The values with spin–orbit coupling rest on a further run, with no atom moved. All the others leave it out.", "The hull is built from a list of measured and predicted phases of these elements, in the same method. Most of those were relaxed by a learned potential and then loosely by DFT, which in a few left the potential's cell as it was.", "In our tests the cohesive energies of 22 transition metals missed by 0.4 eV per atom on average, and a compound carries its elements' errors in proportion.", "The states at the Fermi level are averaged over about 0.1 eV.", "A label such as Pd1 counts that element's sites, in the structure's order.", "Our list of phases has no other structure of this formula, so none was compared.", "r²SCAN puts grey tin, the reference for Sn, about 0.1 eV per atom too far below white tin, the metal (against the real difference in Mehl et al., arXiv:2010.07168). So a metal's formation energy can be about 0.1 eV too high for each Sn atom, as our fit to measured intermetallics also finds, with a wide scatter. That changes its energy above the hull only where elemental Sn is a competing phase."], "values": {"formation_energy_eV_per_atom": -0.719, "energy_above_hull_meV_per_atom": 46, "cohesive_energy_eV_per_atom": 3.99, "band_gap_eV": 0.0, "states_at_fermi_level_per_eV_per_atom": 0.4, "unenhanced_sommerfeld_coefficient_mJ_per_K2_per_mol_of_atoms": 0.94, "density_g_per_cm3": 7.87, "volume_Å3_per_atom": 22.72, "magnetic_order": "none", "formation_energy_with_spin_orbit_eV_per_atom": -0.716, "band_gap_with_spin_orbit_eV": 0.0, "states_at_fermi_level_with_spin_orbit_per_eV_per_atom": 0.4, "dimensions_of_bonding": 3, "is_polar": false, "nearest_neighbours_Å": {"Pd–Ga": 2.59, "Pd–Sn": 2.76, "Ba–Pd": 3.4}, "neighbours": {"Ba": "8 Pd (4 at 3.40 and 4 at 3.53 Å), 5 Ga (4 at 3.54 and 1 at 3.64 Å) and 4 Sn at 3.63 Å", "Pd1": "4 Ga at 2.59 Å, 4 Pd at 3.28 Å and 4 Ba at 3.40 Å", "Pd2": "1 Ga at 2.62 Å, 4 Sn at 2.76 Å and 4 Ba at 3.53 Å", "Ga": "5 Pd (4 at 2.59 and 1 at 2.62 Å) and 5 Ba (4 at 3.54 and 1 at 3.64 Å)", "Sn": "4 Pd at 2.76 Å, 4 Sn at 3.28 Å and 4 Ba at 3.63 Å [distorted cuboctahedron]"}, "lowest_mixture_of_other_formulas": [{"formula": "BaPd3Ga2", "space_group": "Imma", "share_of_atoms": 0.6, "formation_energy_eV_per_atom": -0.776, "structure_is_from": "our own calculations"}, {"formula": "BaPdSn2", "space_group": "Cmcm", "share_of_atoms": 0.4, "formation_energy_eV_per_atom": -0.748, "structure_is_by_analogy": true}], "energy_above_that_mixture_meV_per_atom": 46}, "structure": {"origin_choice": 2, "cell": {"a": 4.641, "c": 10.549}, "sites": [["Ba", "2c", 0.25, 0.25, 0.235], ["Pd", "2a", 0.75, 0.25, 0], ["Pd", "2c", 0.25, 0.25, 0.6421], ["Ga", "2c", 0.25, 0.25, 0.8905], ["Sn", "2b", 0.75, 0.25, 0.5]], "relaxed_in": "r²SCAN", "before_relaxation": {"source": "a calculated one from the Open Quantum Materials Database", "space_group": "P4/nmm", "origin_choice": 2, "cell": {"a": 4.685, "c": 10.653}, "sites": [["Ba", "2c", 0.25, 0.25, 0.2346], ["Pd", "2a", 0.75, 0.25, 0], ["Pd", "2c", 0.25, 0.25, 0.6421], ["Ga", "2c", 0.25, 0.25, 0.8901], ["Sn", "2b", 0.75, 0.25, 0.5]]}}, "notes_on_the_results": {"notes": ["The formation energy is relative to bcc Ba, fcc Pd (ferromagnetic in r²SCAN, unlike the real metal; the moments lower that metal by about 10 meV per Pd atom), α-Ga and grey Sn.", "No lower state came from starting with parallel spins."]}, "run_times": {"relaxation_and_ground_state": ["The learned potential PET-MAD, first guess at the structure, which DFT may not use (10 atoms): 12 s on 4 vCPUs (AMD EPYC).", "r²SCAN single point, 5 runs (10 atoms): from 14 s (75 k-points, spin-polarised) to 22 s (144 k-points, spin-polarised, light settings) on 4 vCPUs (AMD EPYC), summing to 87 s.", "r²SCAN relaxation, 2 runs (10 atoms, 5 steps): 11 s (192 k-points) and 15 s (384 k-points) on 16 vCPUs (AMD EPYC).", "r²SCAN single point with band energies (10 atoms, 196 k-points, bands at 121 k-points): 13 s on 16 vCPUs (AMD EPYC).", "r²SCAN single point with density of states (10 atoms, 147 k-points, 1,176-point k-mesh for the density of states): 10 s on 16 vCPUs (AMD EPYC).", "r²SCAN+SOC single point with density of states (10 atoms, 147 k-points, 1,176-point k-mesh for the density of states): 37 s on 16 vCPUs (AMD EPYC).", "Together these used 30 vCPU-minutes."]}}